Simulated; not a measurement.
{"formula": "ZrSnF6", "space_group": "P2/c", "property": "spin–orbit splittings at the band edges", "method": {"name": "r²SCAN with spin–orbit coupling", "program": "dft", "known_error": "In our tests on 11 semiconductors with no atom heavier than tellurium, r²SCAN's split-off energies were typically 5% under the measured ones (in Carrier and Wei, arXiv:cond-mat/0403409), while its gaps are usually too narrow, and its spin splittings have had only one test against measurement (Sakano et al., arXiv:1205.3005)."}, "notes": ["The bands, and so the gap, were made self-consistent with spin–orbit coupling, with no atom moved.", "The crystal has an inversion, which with time reversal keeps every level twofold, so no band's spins are split.", "Coordinates of k are in the reciprocal axes of the conventional cell.", "The remaining notes are on the crystal's structure and ground state.", "The gap of a halide in r²SCAN+rVV10 is typically 25 to 35% too narrow, by our tests."], "caution": "The crystal's structure or ground state is in some doubt; see the notes after the results.", "values": {"r²SCAN_gap_without_the_coupling_eV": 4.27, "r²SCAN_gap_with_the_coupling_eV": 4.24, "valence_top_at": "zone-boundary point k = (0.5, 0.5, 0)", "conduction_bottom_at": "zone-boundary point k = (0.5, 0.5, 0)", "valence_spin_splitting_meV": 0, "valence_spin_splitting_coefficient_α_eV_Å": 0, "conduction_spin_splitting_meV": 0, "conduction_spin_splitting_coefficient_α_eV_Å": 0}, "structure": {"cell": {"a": 6.614, "b": 5.127, "c": 7.319, "beta": 120.01}, "sites": [["Zr", "2e", 0, 0.0201, 0.25], ["Sn", "2f", 0.5, 0.5294, 0.25], ["F", "4g", 0.1074, 0.1955, 0.0262], ["F", "4g", 0.2351, 0.3075, 0.4157], ["F", "4g", 0.3083, 0.1689, 0.8099]], "relaxed_in": "r²SCAN+rVV10", "starting_structure": "a measured one from the Crystallography Open Database"}, "ground_state": {"method": "r²SCAN+rVV10", "program": "dft", "energy_above_hull_meV_per_atom": 0, "magnetic_order": "none"}, "notes_on_the_results": {"notes": ["Without the coupling, neither edge is a threefold level that lies clear of the other bands, so no split-off energy is given.", "The remaining notes are on the crystal's structure and ground state.", "Only estimates put some other structures of this formula higher, so one may still be lower. They rest partly on a stored DFT result in the DFT code's r²SCAN, shifted by a fit to the scale of the DFT code's r²SCAN+rVV10, and partly on a structure that a learned potential relaxed, and DFT didn't."]}, "run_times": {"this_property": ["r²SCAN single point (16 atoms, 48 k-points): 4 s on 4 vCPUs (AMD EPYC).", "r²SCAN single point (16 atoms, 180 k-points): 10 s on 16 vCPUs (AMD EPYC).", "r²SCAN single point with band energies (16 atoms, 48 k-points, bands at 103 k-points): 11 s on 16 vCPUs (AMD EPYC).", "r²SCAN single point with band energies, 2 runs (16 atoms, 48 k-points): 6 s (bands at 18 k-points) and 8 s (bands at 33 k-points) on 4 vCPUs (AMD EPYC).", "r²SCAN+SOC single point with band energies (16 atoms, 48 k-points, with a search for the band edges): 3.5 min on 16 vCPUs (Intel Xeon).", "Together these used 64 vCPU-minutes."]}}